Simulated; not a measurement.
{"formula": "K2C6O4Br2·2H2O", "space_group": "P2_1/c", "property": "band gap under pressure", "method": {"name": "r²SCAN+rVV10, from cells of slightly less and more volume with the shape and atoms relaxed, at 0 K", "program": "dft", "known_error": "In our tests of r²SCAN on nine mostly stiff crystals without moments, the gap's dE/d ln V was on average 1.0 eV from the measured one and its dE/dP 7 meV per GPa, though a soft crystal's error per GPa can be many times that."}, "notes": ["The remaining notes are on the crystal's structure and ground state.", "The gap in r²SCAN+rVV10 is typically 20 to 30% too narrow, by our tests."], "caution": "The crystal's structure or ground state is in some doubt; see the notes after the results.", "structure": {"cell": {"a": 3.736, "b": 9.325, "c": 14.995, "beta": 99.22}, "sites": [["K", "4e", 0.1256, 0.1682, 0.2947], ["H", "4e", 0.4891, 0.0642, 0.7529], ["H", "4e", 0.3929, 0.1274, 0.6565], ["C", "4e", 0.3722, 0.6442, 0.4965], ["C", "4e", 0.3751, 0.568, 0.5766], ["C", "4e", 0.4888, 0.5884, 0.419], ["O", "4e", 0.2762, 0.6183, 0.6465], ["O", "4e", 0.3376, 0.048, 0.6938], ["O", "4e", 0.4903, 0.6546, 0.3469], ["Br", "4e", 0.2241, 0.6613, 0.9945]], "relaxed_in": "r²SCAN+rVV10", "starting_structure": "a measured one from the Crystallography Open Database"}, "values": {"gap_slope_with_pressure_meV_per_GPa": -81.4, "gap_slope_with_log_volume_eV": 1.75, "least_direct_gap_slope_with_log_volume_eV": 1.73, "hydrostatic_bulk_modulus_GPa": 21.5}, "ground_state": {"method": "r²SCAN+rVV10", "program": "dft", "energy_above_hull_meV_per_atom": 252, "band_gap_eV": 1.53, "magnetic_order": "none"}, "notes_on_the_results": {"notes": ["With 2% less and more volume (steps of 0.02 in ln V), and the shape and atoms relaxed, the pressure changes by +0.46 and −0.40 GPa, which is a bulk modulus of 21.5 GPa. Each 1% of volume changes a by 0.57%, b by 0.16% and c by 0.19%, and the angles too.", "The r²SCAN+rVV10 gap changes by −35 meV when squeezed and by +35 meV when stretched, so dE/d ln V is 1.75 eV and dE/dP is −81.4 meV per GPa.", "The least direct gap changes by −35 meV when squeezed and by +34 meV when stretched, so its dE/d ln V is 1.73 eV and its dE/dP is −80.2 meV per GPa.", "The remaining notes are on the crystal's structure and ground state.", "Its volume ends 5% smaller than in the measured structure from which it began."]}, "run_times": {"this_property": ["r²SCAN+rVV10 relaxation in a fixed cell, 9 runs (40 atoms, 72 k-points): from 14 s (3 steps) to 52 s (7 steps) on 16 vCPUs (AMD EPYC), summing to 5.0 min.", "r²SCAN+rVV10 single point with band energies, 3 runs (40 atoms, 20 k-points): from 13 s (bands at 55 k-points) to 15 s (bands at 49 k-points) on 16 vCPUs (AMD EPYC), summing to 42 s.", "Together these used 91 vCPU-minutes."]}}